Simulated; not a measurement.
{"material": "amorphous Si₇₉B₂₁ oxide", "family": "silicate glasses and oxynitrides", "design": {"base": "Si", "second": "B", "second_percent": 21, "third": null, "third_percent": 0, "fourth": null, "fourth_percent": 0, "nitrogen": 0}, "nominal_atomic_percent": {"B": 7.25, "O": 65.46, "Si": 27.29}, "method": "One cell of this glass, which learned potentials quenched from the melt and DFT then relaxed. One cell's values scatter about the glass's. Springs kept the hot anions from pairing. So fast a quench leaves more disorder than a real glass has, and the composition may really crystallise or unmix. VASP then calculated the cells in r²SCAN+rVV10 at one k-point, without spin. A cell counts as relaxed if no force is over 0.15 eV/Å. A learned potential proposes how the ions follow a strain or a field, and directions in which it slides are pinned. That can leave one cell's modulus a fifth too high. The moduli are Voigt's averages, an upper bound. Neighbours are counted within 1.32 times the cation's usual distance to its three nearest anions, and their means are over the cations. The mean bond length averages each kind of bond's median. The formation energy is from the elements' crystals and molecules, whose runs had their own cutoff and k-meshes, with no correction. The electrons' responses are plain r²SCAN's. The spectrum is of independent electrons on a finer mesh, with the empty bands raised by HSE06's shift. Tauc's line is fitted where α is 30,000 to 200,000 per cm, and no gap is given where it ends well below the cells' lowest transitions. The index is at 633 nm, from ε∞ in a finite field, with that spectrum's dispersion.", "check_against_measurements": {"summary": "Against measurements on dense films and bulk glasses of oxides and oxynitrides, this method's mean error, and its root-mean-square error in a change, were: density 1% low and 5% (45 cases); Young's modulus 18% low and 21% (29 cases); index 1% high and 3% (34 cases); dielectric constant κ 3% low and 37% (76 cases); Tauc gap 13% low and 23% (31 cases, and 1 with no value). Over amorphous materials of all sorts, they were 1% high and 2% for 50 bond lengths, and 1% high and 13% for 53 coordination numbers. No formation energy or thermal conductivity was compared.", "properties": {"density": {"bar": "met", "least_change_taken_as_resolved": "12%"}, "Young's modulus": {"bar": "missed, with an error in a change of 21% (23% among films), against a bar of 11% and 64% for predicting no change", "least_change_taken_as_resolved": "26%"}, "refractive index": {"bar": "missed, with an error in a change of 4.1% among films, against a bar of 3.5% and 19% for predicting no change", "least_change_taken_as_resolved": "7%"}, "dielectric constant κ": {"bar": "missed, with an error in a change of 37% (45% among films), against a bar of 15% and 90% for predicting no change", "least_change_taken_as_resolved": "45%"}, "Tauc gap": {"bar": "missed, with an error in a change of 23%, against a bar of 9% and 39% for predicting no change", "least_change_taken_as_resolved": "26%"}, "mean bond length": {"bar": "missed, with an error in a change of 2.7% among films, against a bar of 2% and 22% for predicting no change", "least_change_taken_as_resolved": "4%"}, "mean coordination number": {"bar": "missed, with an error in a change of 13% (15% among films), against a bar of 10% and 69% for predicting no change", "least_change_taken_as_resolved": "17%"}}}, "caution": "Some of these results are doubtful; see the notes after them.", "atoms_in_the_cell": {"B": 6, "O": 63, "Si": 27}, "density_g_per_cm3": 2.134, "youngs_modulus_gpa": 53.313, "mean_coordination": 3.818, "mean_bond_length_angstrom": 1.585, "formation_energy_ev_per_atom": -2.897, "static_dielectric_constant": 3.565, "refractive_index": 1.453, "tauc_gap_ev": 8.367, "bulk_modulus_gpa": 27.074, "shear_modulus_gpa": 22.748, "electronic_dielectric_constant": 2.09, "hse06_gap_between_levels_at_gamma_ev": 7.347, "failures": [], "structure_from_the_learned_potential": {"cubic_cell_side_angstrom": 11.259, "positions_angstrom": {"B": [[0.94, 11.168, 0.334], [3.637, 2.548, 10.038], [3.601, 4.668, 5.85], [7.582, 10.328, 8.249], [10.857, 8.43, 3.457], [8.47, 8.399, 4.045]], "O": [[8.795, 2.64, 7.803], [9.801, 8.578, 4.317], [6.269, 9.49, 2.144], [0.479, 1.197, 0.238], [0.598, 4.547, 3.672], [0.752, 5.844, 7.383], [7.861, 9.073, 7.755], [6.639, 7.029, 8.921], [0.013, 6.047, 10.118], [0.113, 8.403, 8.462], [9.188, 4.858, 3.129], [10.81, 3.551, 10.867], [5.277, 8.716, 7.501], [2.155, 10.866, 11.021], [11.174, 3.493, 7.218], [4.063, 10.602, 9.101], [6.889, 6.947, 6.333], [4.769, 5.344, 6.024], [2.853, 4.277, 6.928], [5.443, 11.191, 4.099], [2.697, 10.589, 4.38], [0.193, 0.135, 4.283], [7.303, 4.171, 9.408], [10.168, 2.667, 4.339], [2.927, 1.62, 9.334], [6.876, 5.48, 1.95], [4.724, 3.181, 9.474], [4.881, 8.946, 4.491], [3.085, 6.167, 8.717], [7.092, 10.993, 0.157], [6.9, 5.123, 4.456], [10.135, 5.174, 5.501], [1.459, 10.789, 8.542], [10.69, 7.984, 2.174], [9.137, 1.431, 11.013], [2.404, 3.096, 2.494], [2.66, 8.57, 7.963], [1.417, 2.343, 4.874], [4.168, 10.827, 6.465], [0.951, 9.708, 6.248], [1.589, 4.152, 9.286], [1.727, 4.801, 0.568], [0.174, 10.247, 0.995], [6.782, 1.676, 9.833], [7.595, 9.405, 4.376], [7.038, 4.345, 6.872], [5.602, 5.973, 11.046], [4.421, 8.02, 10.033], [1.819, 7.879, 10.335], [8.021, 7.269, 3.432], [10.86, 1.608, 9.065], [3.14, 4.388, 4.602], [10.4, 8.334, 10.831], [8.433, 10.943, 9.13], [4.229, 4.763, 1.617], [6.192, 3.499, 0.405], [9.34, 5.216, 7.966], [0.831, 8.868, 3.806], [8.819, 9.497, 1.297], [6.822, 8.367, 11.14], [3.308, 2.765, 0.085], [10.668, 1.159, 6.45], [6.403, 10.962, 7.946]], "Si": [[11.228, 1.583, 4.976], [6.37, 5.456, 5.926], [3.049, 7.68, 9.276], [10.659, 5.013, 7.023], [0.711, 4.652, 10.57], [7.885, 0.642, 10.345], [2.93, 3.879, 1.186], [6.237, 3.155, 10.086], [0.258, 7.645, 9.911], [6.134, 9.722, 3.728], [4.936, 10.28, 7.775], [5.876, 7.357, 10.312], [1.894, 3.587, 3.941], [10.348, 2.175, 7.658], [2.071, 5.099, 8.06], [10.345, 9.044, 1.002], [10.619, 1.956, 10.627], [10.321, 4.295, 4.135], [8.123, 4.113, 8.027], [2.652, 0.043, 9.518], [7.254, 9.563, 0.87], [7.789, 5.686, 3.245], [5.719, 4.927, 0.997], [4.207, 10.417, 4.9], [6.694, 7.94, 7.587], [1.25, 9.369, 7.779], [1.168, 10.157, 4.712]]}}, "structure_relaxed_by_dft": {"cubic_cell_side_angstrom": 11.252, "positions_angstrom": {"B": [[0.934, 11.165, 0.341], [3.619, 2.564, 10.016], [3.611, 4.65, 5.847], [7.586, 10.33, 8.232], [10.857, 8.415, 3.451], [8.466, 8.385, 4.047]], "O": [[8.803, 2.636, 7.814], [9.803, 8.553, 4.317], [6.274, 9.504, 2.151], [0.461, 1.201, 0.262], [0.604, 4.538, 3.679], [0.762, 5.84, 7.384], [7.86, 9.072, 7.739], [6.635, 7.028, 8.916], [0.01, 6.048, 10.109], [0.108, 8.4, 8.442], [9.195, 4.863, 3.118], [10.795, 3.559, 10.864], [5.277, 8.719, 7.5], [2.145, 10.874, 11.006], [11.177, 3.49, 7.219], [4.06, 10.605, 9.102], [6.886, 6.947, 6.325], [4.777, 5.331, 6.016], [2.86, 4.271, 6.93], [5.451, 11.193, 4.113], [2.697, 10.593, 4.373], [0.178, 0.125, 4.263], [7.306, 4.165, 9.415], [10.156, 2.664, 4.338], [2.912, 1.632, 9.31], [6.871, 5.468, 1.948], [4.712, 3.201, 9.459], [4.88, 8.945, 4.495], [3.092, 6.164, 8.717], [7.087, 10.975, 0.136], [6.918, 5.111, 4.459], [10.125, 5.162, 5.505], [1.457, 10.786, 8.527], [10.686, 7.969, 2.165], [9.118, 1.445, 11.0], [2.396, 3.074, 2.488], [2.66, 8.569, 7.956], [1.41, 2.327, 4.873], [4.16, 10.827, 6.464], [0.962, 9.704, 6.231], [1.598, 4.151, 9.294], [1.717, 4.808, 0.58], [0.175, 10.235, 1.001], [6.756, 1.672, 9.824], [7.593, 9.394, 4.385], [7.047, 4.346, 6.876], [5.592, 5.962, 11.039], [4.421, 8.02, 10.029], [1.811, 7.881, 10.322], [8.004, 7.265, 3.425], [10.87, 1.605, 9.071], [3.146, 4.359, 4.6], [10.386, 8.338, 10.814], [8.437, 10.951, 9.113], [4.218, 4.754, 1.62], [6.174, 3.489, 0.404], [9.346, 5.212, 7.979], [0.841, 8.857, 3.795], [8.814, 9.488, 1.301], [6.814, 8.349, 11.15], [3.284, 2.775, 0.07], [10.663, 1.151, 6.449], [6.401, 10.963, 7.937]], "Si": [[11.212, 1.571, 4.97], [6.375, 5.45, 5.924], [3.048, 7.679, 9.271], [10.659, 5.012, 7.027], [0.707, 4.656, 10.57], [7.874, 0.649, 10.328], [2.917, 3.874, 1.186], [6.223, 3.156, 10.074], [0.248, 7.645, 9.895], [6.137, 9.723, 3.736], [4.932, 10.285, 7.774], [5.872, 7.347, 10.308], [1.897, 3.568, 3.94], [10.356, 2.167, 7.662], [2.081, 5.091, 8.061], [10.34, 9.035, 0.999], [10.609, 1.962, 10.63], [10.316, 4.291, 4.133], [8.127, 4.11, 8.033], [2.644, 0.055, 9.505], [7.252, 9.556, 0.871], [7.788, 5.679, 3.239], [5.709, 4.919, 1.001], [4.205, 10.42, 4.899], [6.694, 7.938, 7.579], [1.248, 9.367, 7.764], [1.169, 10.152, 4.695]]}}, "notes_on_the_results": {"known_limit": "Over the 6 cells of amorphous Si₇₉B₂₁ oxide, 3 of the 44 B atoms have only two neighbours. The learned potential's fast quench often leaves such atoms, so boron's coordination here, and the properties that depend on it, needn't be a real glass's."}, "run_times": ["melt and quench on the learned potential PET-MAD-S 1.6 (with VASP's single points, to correct its pressure), 6 runs (96 to 104 atoms): 4,156 to 9,091 s each on 4 vCPUs (AMD EPYC, Intel Xeon).", "r²SCAN+rVV10 relaxation in VASP, 6 runs (96 to 104 atoms): 273 to 1,172 s each on 16 vCPUs (AMD EPYC, Intel Xeon).", "r²SCAN response to a field in VASP, 4 runs (96 to 101 atoms): 721 to 2,018 s each on 16 vCPUs (AMD EPYC, Intel Xeon).", "r²SCAN response to a field in VASP (again, by damped steps, as the Born charges had missed their sum rule), 3 runs (96 to 101 atoms): 879 to 1,903 s each on 16 vCPUs (AMD EPYC, Intel Xeon).", "r²SCAN+rVV10 force constants in VASP, 4 runs (96 to 101 atoms): 388 to 584 s each on 16 vCPUs (AMD EPYC, Intel Xeon).", "r²SCAN+rVV10 elastic constants in VASP, 6 runs (96 to 104 atoms): 499 to 1,132 s each on 16 vCPUs (AMD EPYC, Intel Xeon).", "HSE06 levels in VASP, 4 runs (96 to 101 atoms): 123 to 170 s each on 16 vCPUs (AMD EPYC, Intel Xeon).", "r²SCAN optical spectrum in VASP, 4 runs (96 to 101 atoms): 398 to 609 s each on 16 vCPUs (AMD EPYC)."]}